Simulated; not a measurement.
{"step": "Ta(CH3)2Cl* → Ta(CH3)2* + Cl*", "face": "TaSi₂(10-12)", "about": "Part of a network of reactions for the thermal atomic layer deposition of TaSi2 on itself. The slab was cut from the crystal at rev-vdW-DF2's lattice (a = 4.800, c = 6.586 Å), and is 7.6 Å thick, with its lowest 52% of atoms held and Si outermost. In rev-vdW-DF2 it had the lowest surface energy of 24 endings of 6 low-index faces that aren't polar, each in its smallest cell, at chemical potentials midway between those of the film's equilibria with its two neighbouring solids. In rev-vdW-DF2's tests of this slab with Cl, CO and an adatom, a finer k-mesh than the energies' moved an energy of adsorption by up to 0.009 eV (0.6%), a wider cell (where the site was the same) by 0.01 eV (0.7%), and more held layers by 0.06 eV (3.8%), where the percentages are of those energies' mean size.", "method": "Plane-wave PAW DFT in our DFT code. rev-vdW-DF2 made the structures and vibrations, from starts that learned potentials proposed, and r²SCAN+rVV10, optB88-vdW and RPBE are single points on those structures. optB88-vdW is close kin to rev-vdW-DF2, so their agreement shows little, and RPBE has no dispersion, so it binds large fragments too weakly. A star marks what is adsorbed. Each fragment is alone in its cell on a clean face, where a film that grows is crowded and rough. Energies are electronic, with no zero-point energy unless they say so. The slab is Ta27Si60, with its lowest 45 atoms held, in a cell of 1.53 nm² by 25 Å, with a dipole correction. Its k-mesh is 2×2 shifted for structures and 3×3 shifted for energies, which are extrapolated from a Gaussian smearing of 0.2 eV. Each energy had a search for lower electronic states. rev-vdW-DF2's also tested for a magnet, and the other methods have spin only where it found one. Wavenumbers are with the slab held still, so by the reduced mass the stretch of a bond to one of its atoms is too low, by up to about half where that atom is much the lighter. Reactants and products are each at their lowest found, and apart, from runs that aren't among those timed here. Atoms count as bonded within 1.22 times the sum of their covalent radii plus 0.1 Å, and hollows of different stacking aren't told apart.", "search": "The learned potential PET-MAD began 18 scans and 40 guesses with the bonds half made, and refined the lowest, which it also tried at 24 other places. Another learned potential climbed from 32 copies of the lowest tops. DFT tried 4 of the lowest paths, and a lower one may exist. Moves between sites and conformers are taken to be faster than the step. One calculator jumped between all these structures, which is the likely cause of any warning on its trajectory's energy.", "known_errors": ["Against 15 barriers of small molecules on Ru, Rh, Ir and NiAl, derived from measurements (three are those of functionals that match molecular beams, one of them RPBE), the mean absolute error was 0.41 eV (46% of the mean size) in rev-vdW-DF2, 0.50 (55%) in r²SCAN+rVV10, 0.35 (39%) in optB88-vdW and 0.16 (18%) in RPBE. On average rev-vdW-DF2 put the 7 from the gas 0.56 eV (77%) too low, the 5 splittings on the surface 0.29 eV (31%) too low and the 3 recombinations 0.28 eV (22%) too high. In rev-vdW-DF2, 29 differences between them of over 0.2 eV (0.87 on average) were 58% off, and 86% had the right sign. So rev-vdW-DF2 missed our pass mark (0.2 eV and 25%, with differences under 50% off and 85% right in sign). RPBE met it. Trends between faces are barely tested. No measured case had a halogen, a precursor or a large ligand, or was on Mo or a silicide.", "In all 26 whole reactions that were checked against tabulated enthalpies (of metal halides, carbonyls and RuO₄), all four methods put the way from the gaseous precursor to the film too far uphill, by a mean 1.6 to 1.9 eV a molecule (47% to 57% of the mean size). Their spread doesn't show this error, and how it's shared among the steps is unknown.", "A random 162 steps were searched again on PET-MAD alone, about three times as hard and from another seed. In rev-vdW-DF2 its top was over 0.1 eV lower (about 14% of a typical barrier) in 24, and that much higher in 11. Only 10 of the lower ones were converged saddles that lead to the products, and those were at most 0.5 eV lower.", "As a test of the program alone, VASP made r²SCAN+rVV10 single points on the same structures for 1099 steps of smaller fragments without spin. Its barriers differed from our DFT code's by a mean 0.004 eV (0.6% of their mean size), and by at most 0.03."], "outcome": "The top is a saddle that was converged on DFT's forces, with a negative curvature along its mode. DFT relaxations from its two sides gave the structures before and after it. Those could stop at 0.05 eV/Å, so either may be a shelf and no true minimum.", "top_above_the_reactants_eV": {"rev-vdW-DF2": 0.62, "r²SCAN+rVV10": 0.79, "optB88-vdW": 0.65, "RPBE": 0.55, "range": "0.24 eV, 37% of their mean size (0.17 eV without RPBE)"}, "reaction_energy_eV": {"rev-vdW-DF2": 0.21, "r²SCAN+rVV10": 0.25, "optB88-vdW": 0.27, "RPBE": 0.13, "range": "0.14 eV, 65% of their mean size (0.06 eV without RPBE)", "signs": "agree"}, "rates": {"about": "By transition-state theory, at kT/h over the highest in free energy of the top and the two sides, with no tunnelling, diffusion or count of equivalent paths. Where two fragments meet, a constant is per site, and is to be multiplied by both coverages. The adsorbate's atoms vibrate harmonically on a rigid slab, with imaginary modes and those under 50 cm⁻¹ raised to that, which understates the entropy of what is loosely bound.", "°C": [200, 300, 400], "forward": {"rev-vdW-DF2_zero_point_change_to_the_top_eV": -0.05, "rev-vdW-DF2_prefactor_over_the_top_at_300_°C_per_s": "1.7e+13", "log10_rate_constant_per_s": {"rev-vdW-DF2": [7.1, 8.2, 9.0], "r²SCAN+rVV10": [5.3, 6.7, 7.7], "optB88-vdW": [6.8, 8.0, 8.8], "RPBE": [7.8, 8.8, 9.5], "range": [2.5, 2.1, 1.8], "range_without_RPBE": [1.8, 1.5, 1.3]}}, "backward": {"rev-vdW-DF2_zero_point_change_to_the_top_eV": -0.01, "rev-vdW-DF2_prefactor_over_the_top_at_300_°C_per_s": "5.6e+12", "log10_rate_constant_per_s": {"rev-vdW-DF2": [8.5, 9.2, 9.8], "r²SCAN+rVV10": [7.1, 8.1, 8.8], "optB88-vdW": [8.9, 9.6, 10.1], "RPBE": [8.4, 9.2, 9.7], "range": [1.8, 1.5, 1.3], "range_without_RPBE": [1.8, 1.5, 1.3]}}}, "in_rev-vdW-DF2": {"apart": {"Ta(CH3)2Cl*": "Ta to 4 Si and 2 Ta; C to 1 Ta; H to 1 Ta; Cl to 1 Ta", "Ta(CH3)2*": "Ta to 5 Si and 2 Ta; C to 1 Ta; H to 1 Ta", "Cl*": "Cl to 1 Si and 1 Ta"}, "along_the_path": {"before": {"eV_against_the_top_on_the_structures_mesh": -0.61, "parting_Ta1–Cl10_Å": 2.49, "bonded": "Ta to 4 Si and 2 Ta; C to 1 Ta; H to 1 Ta; Cl to 1 Ta"}, "top": {"eV_against_the_top_on_the_structures_mesh": 0.0, "parting_Ta1–Cl10_Å": 3.51, "bonded": "Ta to 4 Si and 2 Ta; C to 1 Ta; H to 1 Ta; Cl to 1 Ta"}, "after": {"eV_against_the_top_on_the_structures_mesh": -0.33, "parting_Ta1–Cl10_Å": 4.3, "bonded": "Ta to 5 Si and 2 Ta; C to 1 Ta; H to 1 Ta; Cl to 1 Si and 1 Ta"}}, "at_the_top": {"bonds_to_the_slab_Å": {"Ta1–Si(s)": [2.59, 2.62, 2.63, 2.8], "Ta1–Ta(s)": [3.0, 3.36], "C2–Ta(s)": [2.65], "H4–Ta(s)": [2.26], "Cl10–Ta(s)": [2.52]}, "own_bonds_Å": {"Ta1–C2": 2.23, "Ta1–C6": 2.18}, "bader_charge_e": -0.16, "bader_charges_e": {"Ta1": 1.41, "C2": -0.49, "C6": -0.49, "Cl10": -0.62}, "work_function_eV": {"clean": 4.94, "with_it": 4.8}, "d_band_centre_of_the_bonded_atoms_when_clean_eV": 0.62, "largest_move_of_a_slab_atom_Å": 0.2, "wavenumbers_cm-1": "95i 70 79 84 107 120 126 142 171 234 236 306 413 447 460 502 589 664 1131 1226 1310 1345 1367 1378 2657 2880 2898 2963 2981 2991", "structure_Å": "Ta1 0.00 0.00 1.01; C2 0.38 1.99 1.93; H3 -0.52 2.10 2.56; H4 0.50 3.03 1.50; H5 1.28 1.87 2.55; C6 0.49 -1.05 2.85; H7 -0.33 -0.81 3.55; H8 0.52 -2.15 2.76; H9 1.44 -0.73 3.31; Cl10 -3.26 -1.03 1.80; Si(s) -0.31 -0.13 -1.59; Ta(s) -2.70 -1.12 -0.66; Ta(s) 0.50 2.42 -0.68; Si(s) 1.54 -1.68 -0.63; Si(s) 2.32 0.64 -0.07; Si(s) -1.96 1.35 -0.01"}}, "doubts": ["Some of these results are doubtful; see the notes after them."], "notes_on_the_results": {"doubts": ["Ta(CH3)2Cl* moves distant atoms of the slab by up to 0.92 Å, so its energy may include a change of the face itself."]}, "run_times": ["a search for a fragment's poses with the learned potential PET-MAD (97 atoms): 646 s on 16 vCPUs (Intel Xeon).", "a search for a step's saddles with the learned potential PET-MAD (97 atoms): 1,280 s on 16 vCPUs (Intel Xeon).", "rev-vdW-DF2 search for a saddle and its ends in our DFT code, with the learned potential PET-MAD choosing the steps, 2 runs (97 atoms): 2,101 to 2,111 s each on 16 vCPUs (AMD EPYC, Intel Xeon).", "rev-vdW-DF2 relaxation of a slab in our DFT code (87 atoms): 36 s on 16 vCPUs (AMD EPYC).", "rev-vdW-DF2 single point on a slab in our DFT code, with a search for lower electronic states, 3 runs (87 to 97 atoms): 24 to 455 s each on 16 vCPUs (AMD EPYC).", "r²SCAN+rVV10 single point on a slab in our DFT code, with a search for lower electronic states, 2 runs (87 to 97 atoms): 135 to 215 s each on 16 vCPUs (AMD EPYC).", "optB88-vdW single point on a slab in our DFT code, with a search for lower electronic states, 2 runs (87 to 97 atoms): 43 to 92 s each on 16 vCPUs (AMD EPYC).", "RPBE single point on a slab in our DFT code, with a search for lower electronic states, 2 runs (87 to 97 atoms): 48 to 106 s each on 16 vCPUs (AMD EPYC, Intel Xeon).", "searches for saddles and their ends with a learned potential, and not DFT (97 atoms): 35 s on one shared H100.", "rev-vdW-DF2 force constants of an adsorbate by finite differences in our DFT code, 2 runs (97 atoms): 693 to 907 s each on 16 vCPUs (AMD EPYC, Intel Xeon)."]}